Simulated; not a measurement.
{"formula": "MnV2O4", "space_group": "Fd-3m", "property": "relaxed structure and ground state", "method": {"name": "optB86b-vdW", "program": "VASP 6.6.1", "in_general": "The crystal is relaxed with density functional theory in VASP, a plane-wave PAW code, using optB86b-vdW, a nonlocal van der Waals functional, with spin. DFT starts from a learned potential's guess (PET-MAD or PET-OMat) where that lies near the starting structure, and from the starting structure too where the guess goes far. A few collinear magnetic orders are tried wherever a moment survives, and the relaxation keeps the starting symmetry unless such an order lowers it. All this is at 0 K, for perfectly ordered crystals, without zero-point energy, spin–orbit coupling or a Hubbard U. VASP gives the energies, forces and stresses, and our own optimiser moves the atoms and the cell, with the stress corrected for the finite cutoff.", "caveats": ["This functional's exchange is a GGA's, which makes a magnetic insulator's gap far too narrow, or closes it. In our test rev-vdW-DF2 gave NiCl₂ 1.0 eV, where HSE06 gave 4.2.", "The ground state's runs didn't search the filling of the open d or f shell, so a state of lower energy, perhaps with a gap, may have been missed."]}, "notes": ["This functional's exchange is a GGA's, which makes a magnetic insulator's gap far too narrow, or closes it. In our test rev-vdW-DF2 gave NiCl₂ 1.0 eV, where HSE06 gave 4.2."], "structure": {"origin_choice": 2, "cell": {"a": 8.405}, "sites": [["Mn", "8a", 0.125, 0.125, 0.125], ["V", "16d", 0.5, 0.5, 0.5], ["O", "32e", 0.2606, 0.2606, 0.2606]], "relaxed_in": "optB86b-vdW", "starting_structure": "a measured one from the Crystallography Open Database", "before_relaxation": {"space_group": "Fd-3m", "origin_choice": 2, "cell": {"a": 8.52}, "sites": [["Mn", "8a", 0.125, 0.125, 0.125], ["V", "16d", 0.5, 0.5, 0.5], ["O", "32e", 0.2633, 0.2633, 0.2633]]}}, "values": {"volume_Å3_per_atom": 10.6, "density_g_per_cm3": 4.94, "formation_energy_eV_per_atom": -2.195, "band_gap_eV": 0.0, "magnetic_order": "antiferromagnetic", "net_spin_moment_μB_per_formula_unit": 0.0, "largest_atomic_spin_moment_μB": 3.64}, "measured": ["Measured at an unlisted temperature: a = 8.520 Å (Comptes Rendus Hebdomadaires des Seances de l'Academie des Sciences 255, 2244, 1962; COD 9014940). The relaxed volume is 4.0% smaller. In the measured cell, the relaxed fractional coordinates put every atom within 0.04 Å of its measured place."], "notes_on_the_results": {"notes": ["Relaxed MnV₂O₄: space group Fd-3m, 14 atoms in the primitive cell, 10.60 Å³ per atom, 4.94 g/cm³", "Neighbours: Mn has 4 O at 1.97 Å [MnO₄ tetrahedron]. V has 6 O at 2.02 Å [VO₆ octahedron, angles 85 to 95°]. O has 1 Mn at 1.97 Å and 3 V at 2.02 Å. The shortest V–V distance is 2.97 Å, Mn–V 3.48 Å and Mn–Mn 3.64 Å.", "Formation energy: −2.195 eV per atom, from antiferromagnetic γ-Mn (space group I4/mmm, not its usual form), bcc V (space group Im-3m) and O₂ molecules.", "Magnetism: undecided, since the lowest states are too close to rank with confidence. One has a net moment of 4.7 μB per formula unit, and the results here are for another, which is antiferromagnetic, with no net moment. Spins are opposed in 2/3 of the V–V pairs at 2.97 Å and in half of the Mn–V pairs at 3.48 Å. The spins form (100) layers 1.1 Å apart, two up and two down. The moments within atomic spheres, whose radii are about 0.4 of each atom's shortest bond and so grow with it, are Mn ±3.64, V ±1.30, O ±0.03 μB.", "This is the lowest state found from 12 collinear starts. On the structure relaxed from parallel spins, rougher runs with fewer k-points give the states these energies in meV per Mn or V atom, by the share of pairs that are opposed: Mn opposed to V (none of V–V at 3.00 Å, all of Mn–V at 3.51 Å and none of Mn–Mn at 3.67 Å), −107; half of V–V at 3.00 Å, 3/4 of Mn–V at 3.51 Å and none of Mn–Mn at 3.67 Å, −95; 2/3 of V–V at 3.00 Å, half of Mn–V at 3.51 Å and none of Mn–Mn at 3.67 Å, −85; this order (2/3 of V–V at 3.00 Å, half of Mn–V at 3.51 Å and all of Mn–Mn at 3.67 Å), −81; parallel, 0. With each relaxed and with the full k-points, this state lies 112 meV per Mn or V atom below parallel spins. The order that is lowest in the list ends 0.6 meV per Mn or V atom above this one. Some spins of a parallel start on this state's own structure turned over or shrank. The list leaves out further states, from −71 up.", "This order strains the crystal by up to 1.0% and shifts atoms by up to 0.08 Å, which is averaged out in the structure above. Before that averaging, V has 6 O (2 at 1.99, 3 at 2.03 and 1 at 2.05 Å).", "Band gap (optB86b-vdW): none, so it is a metal. The density of states at the Fermi level, averaged over about 0.1 eV, is 0.70 per eV per atom."]}, "run_times": {"this_calculation": ["VASP, optB86b-vdW single point, 19 runs (14 atoms, spin-polarised): from 43 s (3×3×3 k-mesh, light settings) to 5.7 min (7×7×7 k-mesh) on 16 vCPUs, summing to 45 min.", "VASP, optB86b-vdW single point, 3 runs (28 atoms, spin-polarised, light settings): from 3.1 min (54 k-points) to 4.9 min (64 k-points) on 32 vCPUs, summing to 12 min.", "The learned potential PET-OMat, finite-difference Hessian to precondition DFT's relaxation, 4 runs (14 atoms): 7 to 10 s each on 4 vCPUs (Intel Xeon), summing to 35 s.", "VASP, optB86b-vdW relaxation, 4 runs (14 atoms, 5×5×5 k-mesh, spin-polarised): from 4.1 min (3 steps) to 19 min (7 steps) on 16 vCPUs, summing to 37 min.", "VASP, optB86b-vdW single point with band energies (14 atoms, 7×7×7 k-mesh, bands at 153 k-points, spin-polarised): 14 min on 16 vCPUs (Intel Xeon).", "Together these used 32 vCPU-hours."]}}